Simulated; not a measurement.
{"formula": "Rb3Ca2Br2Cl5", "space_group": "I4/mmm", "property": "effective masses", "method": {"name": "r²SCAN+rVV10 without spin–orbit coupling or phonons, as the bare bands' conductivity masses, averaged over each edge's carriers at 300 K", "program": "The DFT code and BoltzTraP2 26.3.1", "known_error": "We have no test on bands as narrow as its holes', whose masses depend strongly on the functional, and whose real carriers often hop as small polarons, while in our tests the electrons' masses of 12 semiconductors were 8% off HSE06's."}, "notes": ["A carrier's mass is the harmonic mean over directions.", "The distance to the next band is the least at one k-point, among the states within 0.1 eV of the edge.", "Coordinates of k are in the reciprocal axes of the conventional cell.", "The remaining notes are on the crystal's structure and ground state.", "The gap of a halide in r²SCAN+rVV10 is typically 25 to 35% too narrow, by our tests."], "caution": "Some of these results are doubtful; see the notes after them.", "values": {"electron_mass_mₑ": 0.43, "electron_masses_by_direction_mₑ": {"in the ab plane": 0.41, "along c": 0.45}, "electron_density_of_states_mass_mₑ": 0.42, "effective_density_of_conduction_states_at_300_K_per_cm3": 6.8e+18, "conduction_bottom_at": "Γ", "distance_to_the_next_conduction_band_eV": 0.33, "hole_mass_mₑ": 6.9, "hole_masses_by_direction_mₑ": {"in the ab plane": 5.1, "along c": 21}, "hole_density_of_states_mass_mₑ": 10, "effective_density_of_valence_states_at_300_K_per_cm3": 8.3e+20, "valence_top_at": "zone-boundary point k = (0.5, 0.5, 0)", "distance_to_the_next_valence_band_eV": 0.0}, "structure": {"cell": {"a": 5.309, "c": 27.661}, "sites": [["Rb", "2a", 0, 0, 0], ["Rb", "4e", 0, 0, 0.1787], ["Ca", "4e", 0, 0, 0.4028], ["Br", "4e", 0, 0, 0.3003], ["Cl", "2b", 0, 0, 0.5], ["Cl", "8g", 0, 0.5, 0.0936]], "relaxed_in": "r²SCAN+rVV10", "starting_structure": "a calculated one from the Alexandria database"}, "ground_state": {"method": "r²SCAN+rVV10", "program": "dft", "energy_above_hull_meV_per_atom": 10, "magnetic_order": "none"}, "notes_on_the_results": {"notes": ["With spin–orbit coupling the valence top is at Γ, so the holes' masses may differ from these."]}, "run_times": {"this_property": ["r²SCAN+rVV10 single point with band energies, 2 runs (12 atoms, 25 k-points): 18 s (bands at 21 k-points) and 26 s (bands at 19 k-points) on 4 vCPUs (Intel Xeon).", "r²SCAN+rVV10 single point with band energies, 4 runs (12 atoms, 25 k-points): from 14 s (bands at 98 k-points) to 26 s (bands at 320 k-points) on 16 vCPUs (Intel Xeon), summing to 81 s.", "BoltzTraP2, band interpolation and Boltzmann transport (12 atoms, 7 bands, 223 irreducible k-points): 6 s on 4 vCPUs (AMD EPYC).", "Together these used 25 vCPU-minutes."]}}